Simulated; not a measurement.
{"formula": "SrZnF4", "space_group": "I4_1/a", "property": "shifts of the vibrations at Γ with pressure", "method": {"name": "harmonic modes at Γ, from force constants by perturbation theory in r²SCAN, in cells with 2% less and more volume, with the shape and atoms relaxed", "program": "The DFT code, with our own scripts for the modes and their slopes", "known_error": "In our tests on 14 insulators without moments, half of 62 measured slopes, all under 10 cm⁻¹ per GPa, were met within 0.4, and nine in ten within 1.1."}, "notes": ["A Grüneisen parameter is −d ln ν/d ln V, and a slope is that times the frequency over the bulk modulus, both at zero pressure and 0 K.", "In our tests, two codes' Grüneisen parameters differed by up to 0.15 for lines above 170 cm⁻¹, and mostly by up to 0.4 for those from 90 to 150, and none under 90 was compared. For a line near 90 cm⁻¹ that pressure softens fast, they were −5.9 and −4.4.", "Polar modes are taken at their transverse frequencies.", "The remaining notes are on the crystal's structure and ground state.", "The gap of a halide in r²SCAN is typically 25 to 35% too narrow, by our tests."], "values": {"highest_mode_slope_cm-1_per_GPa": 4.6, "highest_mode_gruneisen_parameter": 0.64, "least_gruneisen_parameter_of_modes_from_50_cm-1": -4.0, "modes": [{"frequency_cm-1": 65, "symmetry": "Bg", "allowed_in": "Raman", "gruneisen_parameter": -1.3, "slope_cm-1_per_GPa": -1.3, "kinetic_energy_and_motion": "Zn 61%, F 28%; shifts ZnF₄ groups"}, {"frequency_cm-1": 78, "symmetry": "Eu", "allowed_in": "infrared", "gruneisen_parameter": -4.0, "slope_cm-1_per_GPa": -4.8, "kinetic_energy_and_motion": "F 86%; bends ZnF₄ groups"}, {"frequency_cm-1": 100, "symmetry": "Eg", "allowed_in": "Raman", "gruneisen_parameter": 1.1, "slope_cm-1_per_GPa": 1.6, "kinetic_energy_and_motion": "F 36%, Zn 34%, Sr 30%"}, {"frequency_cm-1": 103, "symmetry": "Au", "allowed_in": "infrared", "gruneisen_parameter": -1.3, "slope_cm-1_per_GPa": -2.1, "kinetic_energy_and_motion": "F 51%, Zn 43%; bends ZnF₄ groups"}, {"frequency_cm-1": 126, "symmetry": "Ag", "allowed_in": "Raman", "gruneisen_parameter": 0.9, "slope_cm-1_per_GPa": 1.6, "kinetic_energy_and_motion": "F 100%; turns ZnF₄ groups"}, {"frequency_cm-1": 139, "symmetry": "Eg", "allowed_in": "Raman", "gruneisen_parameter": 1.5, "slope_cm-1_per_GPa": 3.1, "kinetic_energy_and_motion": "Sr 46%, F 34%, Zn 20%"}, {"frequency_cm-1": 162, "symmetry": "Au", "allowed_in": "infrared", "gruneisen_parameter": 0.6, "slope_cm-1_per_GPa": 1.5, "kinetic_energy_and_motion": "Sr 47%, F 41%"}, {"frequency_cm-1": 164, "symmetry": "Bu", "allowed_in": "neither Raman nor infrared", "gruneisen_parameter": 0.0, "slope_cm-1_per_GPa": 0.0, "kinetic_energy_and_motion": "F 100%; turns ZnF₄ groups"}, {"frequency_cm-1": 174, "symmetry": "Bg", "allowed_in": "Raman", "gruneisen_parameter": 0.35, "slope_cm-1_per_GPa": 0.9, "kinetic_energy_and_motion": "Sr 51%, F 49%"}, {"frequency_cm-1": 180, "symmetry": "Eu", "allowed_in": "infrared", "gruneisen_parameter": 1.1, "slope_cm-1_per_GPa": 3.0, "kinetic_energy_and_motion": "Sr 47%, Zn 37%, F 16%"}, {"frequency_cm-1": 200, "symmetry": "Eg", "allowed_in": "Raman", "gruneisen_parameter": 1.33, "slope_cm-1_per_GPa": 4.0, "kinetic_energy_and_motion": "F 57%, Zn 26%, Sr 18%"}, {"frequency_cm-1": 211, "symmetry": "Ag", "allowed_in": "Raman", "gruneisen_parameter": 1.98, "slope_cm-1_per_GPa": 6.3, "kinetic_energy_and_motion": "F 100%; bends ZnF₄ groups"}, {"frequency_cm-1": 221, "symmetry": "Bg", "allowed_in": "Raman", "gruneisen_parameter": 2.15, "slope_cm-1_per_GPa": 7.2, "kinetic_energy_and_motion": "F 49%, Sr 34%, Zn 17%"}, {"frequency_cm-1": 243, "symmetry": "Eu", "allowed_in": "infrared", "gruneisen_parameter": 2.09, "slope_cm-1_per_GPa": 7.7, "kinetic_energy_and_motion": "F 87%; turns ZnF₄ groups"}, {"frequency_cm-1": 271, "symmetry": "Eg", "allowed_in": "Raman", "gruneisen_parameter": 2.01, "slope_cm-1_per_GPa": 8.3, "kinetic_energy_and_motion": "F 91%"}, {"frequency_cm-1": 279, "symmetry": "Bg", "allowed_in": "Raman", "gruneisen_parameter": 1.31, "slope_cm-1_per_GPa": 5.6, "kinetic_energy_and_motion": "F 90%; bends ZnF₄ groups"}, {"frequency_cm-1": 281, "symmetry": "Au", "allowed_in": "infrared", "gruneisen_parameter": 1.75, "slope_cm-1_per_GPa": 7.5, "kinetic_energy_and_motion": "F 87%; bends ZnF₄ groups"}, {"frequency_cm-1": 325, "symmetry": "Bu", "allowed_in": "neither Raman nor infrared", "gruneisen_parameter": 1.62, "slope_cm-1_per_GPa": 8.0, "kinetic_energy_and_motion": "F 100%; bends ZnF₄ groups"}, {"frequency_cm-1": 403, "symmetry": "Au", "allowed_in": "infrared", "gruneisen_parameter": 1.27, "slope_cm-1_per_GPa": 7.8, "kinetic_energy_and_motion": "F 88%; stretches Zn–F antisymmetrically"}, {"frequency_cm-1": 421, "symmetry": "Bg", "allowed_in": "Raman", "gruneisen_parameter": 1.03, "slope_cm-1_per_GPa": 6.6, "kinetic_energy_and_motion": "F 84%, Zn 16%; stretches Zn–F antisymmetrically"}, {"frequency_cm-1": 425, "symmetry": "Eu", "allowed_in": "infrared", "gruneisen_parameter": 0.83, "slope_cm-1_per_GPa": 5.4, "kinetic_energy_and_motion": "F 77%, Zn 23%; stretches Zn–F antisymmetrically"}, {"frequency_cm-1": 445, "symmetry": "Eg", "allowed_in": "Raman", "gruneisen_parameter": 0.87, "slope_cm-1_per_GPa": 5.9, "kinetic_energy_and_motion": "F 82%, Zn 18%; stretches Zn–F antisymmetrically"}, {"frequency_cm-1": 469, "symmetry": "Bu", "allowed_in": "neither Raman nor infrared", "gruneisen_parameter": 0.76, "slope_cm-1_per_GPa": 5.4, "kinetic_energy_and_motion": "F 100%; stretches Zn–F symmetrically"}, {"frequency_cm-1": 478, "symmetry": "Ag", "allowed_in": "Raman", "gruneisen_parameter": 0.64, "slope_cm-1_per_GPa": 4.6, "kinetic_energy_and_motion": "F 100%; stretches Zn–F symmetrically"}], "bulk_modulus_GPa": 66, "percent_change_of_axes_for_1_percent_of_volume": {"a": 0.29, "c": 0.41}}, "structure": {"origin_choice": 2, "cell": {"a": 5.445, "c": 11.635}, "sites": [["Sr", "4a", 0, 0.25, 0.125], ["Zn", "4b", 0, 0.25, 0.625], ["F", "16f", 0.1638, -0.0036, 0.7103]], "relaxed_in": "r²SCAN", "starting_structure": "a measured one from the Crystallography Open Database"}, "ground_state": {"method": "r²SCAN", "program": "dft", "energy_above_hull_meV_per_atom": 17, "magnetic_order": "none"}, "notes_on_the_results": {"notes": ["A separate calculation of its harmonic spectrum, by frozen waves, found no imaginary mode at its own wavevectors."]}, "run_times": {"this_property": ["r²SCAN relaxation in a fixed cell, 5 runs (12 atoms, 245 k-points): from 7 s to 10 s (both of those: 4 steps) on 16 vCPUs (AMD EPYC), summing to 40 s.", "r²SCAN DFPT Γ-point phonons with their ground state, 3 runs (12 atoms, 75 k-points): 15 to 18 s each on 16 vCPUs (AMD EPYC), summing to 49 s.", "Together these used 24 vCPU-minutes."]}}